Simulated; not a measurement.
{"step": "CCCHCHO* → CCCHCO* + H*", "face": "Rh(100)", "about": "Part of a network of reactions for the thermal atomic layer deposition of Rh on itself. The slab was cut from the crystal at rev-vdW-DF2's lattice (a = 3.811 Å), and is 7.6 Å thick, with its lowest 60% of atoms held. In rev-vdW-DF2 its surface energy is 14% above that of the lowest face that was tried, (111). In rev-vdW-DF2's tests of this slab with Cl, CO and an adatom, a finer k-mesh than the energies' moved an energy of adsorption by up to 0.01 eV (0.6%), a wider cell (where the site was the same) by 0.007 eV (0.4%), and more held layers by 0.02 eV (1.1%), where the percentages are of those energies' mean size.", "method": "Plane-wave PAW DFT in our DFT code. rev-vdW-DF2 made the structures and vibrations, from starts that learned potentials proposed, and r²SCAN+rVV10, optB88-vdW and RPBE are single points on those structures. optB88-vdW is close kin to rev-vdW-DF2, so their agreement shows little, and RPBE has no dispersion, so it binds large fragments too weakly. A star marks what is adsorbed. Each fragment is alone in its cell on a clean face, where a film that grows is crowded and rough. Energies are electronic, with no zero-point energy unless they say so. The slab is Rh80, with its lowest 48 atoms held, in a cell of 1.16 nm² by 22.5 Å, with a dipole correction. Its k-mesh is 2×2 shifted for structures and 3×3 for energies, which are extrapolated from a Gaussian smearing of 0.2 eV. Each energy had a search for lower electronic states. rev-vdW-DF2's also tested for a magnet, and the other methods have spin only where it found one. Wavenumbers are with the slab held still, so by the reduced mass the stretch of a bond to one of its atoms is too low, by up to about half where that atom is much the lighter. Reactants and products are each at their lowest found, and apart, from runs that aren't among those timed here. Atoms count as bonded within 1.22 times the sum of their covalent radii plus 0.1 Å, and hollows of different stacking aren't told apart.", "search": "The learned potential PET-MAD began 18 scans and 40 guesses with the bonds half made, and refined the lowest, which it also tried at 24 other places. Another learned potential climbed from 32 copies of the lowest tops. DFT tried 4 of the lowest paths, and a lower one may exist. Moves between sites and conformers are taken to be faster than the step. One calculator jumped between all these structures, which is the likely cause of any warning on its trajectory's energy.", "known_errors": ["Against 15 barriers of small molecules on Ru, Rh, Ir and NiAl, derived from measurements (three are those of functionals that match molecular beams, one of them RPBE), the mean absolute error was 0.41 eV (46% of the mean size) in rev-vdW-DF2, 0.50 (55%) in r²SCAN+rVV10, 0.35 (39%) in optB88-vdW and 0.16 (18%) in RPBE. On average rev-vdW-DF2 put the 7 from the gas 0.56 eV (77%) too low, the 5 splittings on the surface 0.29 eV (31%) too low and the 3 recombinations 0.28 eV (22%) too high. In rev-vdW-DF2, 29 differences between them of over 0.2 eV (0.87 on average) were 58% off, and 86% had the right sign. So rev-vdW-DF2 missed our pass mark (0.2 eV and 25%, with differences under 50% off and 85% right in sign). RPBE met it. Trends between faces are barely tested. No measured case had a halogen, a precursor or a large ligand, or was on Mo or a silicide.", "A random 162 steps were searched again on PET-MAD alone, about three times as hard and from another seed. In rev-vdW-DF2 its top was over 0.1 eV lower (about 14% of a typical barrier) in 24, and that much higher in 11. Only 10 of the lower ones were converged saddles that lead to the products, and those were at most 0.5 eV lower.", "As a test of the program alone, VASP made r²SCAN+rVV10 single points on the same structures for 1099 steps of smaller fragments without spin. Its barriers differed from our DFT code's by a mean 0.004 eV (0.6% of their mean size), and by at most 0.03."], "outcome": "The top is a saddle that was converged on DFT's forces, with a negative curvature along its mode. DFT relaxations from its two sides gave the structures before and after it. Those could stop at 0.05 eV/Å, so either may be a shelf and no true minimum.", "top_above_the_reactants_eV": {"rev-vdW-DF2": 0.64, "r²SCAN+rVV10": 0.6, "optB88-vdW": 0.7, "RPBE": 0.67, "range": "0.10 eV, 15% of their mean size (0.10 eV without RPBE)"}, "reaction_energy_eV": {"rev-vdW-DF2": 0.0, "r²SCAN+rVV10": -0.02, "optB88-vdW": 0.06, "RPBE": -0.05, "range": "0.11 eV, of values near zero (0.08 eV without RPBE)", "signs": "differ, but only by RPBE's"}, "rates": {"about": "By transition-state theory, at kT/h over the highest in free energy of the top and the two sides, with no tunnelling, diffusion or count of equivalent paths. Where two fragments meet, a constant is per site, and is to be multiplied by both coverages. The adsorbate's atoms vibrate harmonically on a rigid slab, with imaginary modes and those under 50 cm⁻¹ raised to that, which understates the entropy of what is loosely bound.", "°C": [200, 300, 400], "forward": {"rev-vdW-DF2_zero_point_change_to_the_top_eV": -0.15, "rev-vdW-DF2_prefactor_over_the_top_at_300_°C_per_s": "1.1e+13", "log10_rate_constant_per_s": {"rev-vdW-DF2": [7.8, 8.8, 9.5], "r²SCAN+rVV10": [8.2, 9.1, 9.8], "optB88-vdW": [7.1, 8.2, 9.0], "RPBE": [7.5, 8.5, 9.3], "range": [1.1, 0.9, 0.8], "range_without_RPBE": [1.1, 0.9, 0.8]}}, "backward": {"rev-vdW-DF2_zero_point_change_to_the_top_eV": 0.01, "rev-vdW-DF2_prefactor_over_the_top_at_300_°C_per_s": "2.0e+12", "log10_rate_constant_per_s": {"rev-vdW-DF2": [5.4, 6.6, 7.5], "r²SCAN+rVV10": [5.6, 6.7, 7.6], "optB88-vdW": [5.3, 6.5, 7.4], "RPBE": [4.6, 5.9, 6.9], "range": [1.0, 0.8, 0.7], "range_without_RPBE": [0.3, 0.2, 0.2]}}}, "in_rev-vdW-DF2": {"apart": {"CCCHCHO*": "C to 4 Rh; C to 2 Rh; C to 1 Rh (×2); O to 1 Rh", "CCCHCO*": "C to 4 Rh; C to 2 Rh (×2); C to 1 Rh", "H*": "H to 2 Rh"}, "along_the_path": {"before": {"eV_against_the_top_on_the_structures_mesh": -0.64, "parting_C5–H6_Å": 1.11, "bonded": "C to 4 Rh; C to 2 Rh; C to 1 Rh (×2); O to 1 Rh"}, "top": {"eV_against_the_top_on_the_structures_mesh": 0.0, "parting_C5–H6_Å": 1.55, "bonded": "C to 4 Rh; C to 2 Rh (×2); C to 1 Rh; H to 1 Rh; O to 1 Rh"}, "after": {"eV_against_the_top_on_the_structures_mesh": -0.58, "parting_C5–H6_Å": 2.55, "bonded": "C to 4 Rh; C to 2 Rh (×2); C to 1 Rh; H to 2 Rh; O to 1 Rh"}}, "at_the_top": {"bonds_to_the_slab_Å": {"C1–Rh(s)": [2.0, 2.01, 2.36, 2.4], "C2–Rh(s)": [2.03, 2.13], "C3–Rh(s)": [2.18], "C5–Rh(s)": [2.02, 2.47], "H6–Rh(s)": [1.65], "O7–Rh(s)": [2.16]}, "own_bonds_Å": {"C1–C2": 1.39, "C2–C3": 1.42, "C3–H4": 1.09, "C3–C5": 1.5, "C5–O7": 1.26}, "bader_charge_e": -0.78, "bader_charges_e": {"C1": -0.28, "C2": -0.24, "C3": -0.04, "H4": 0.1, "C5": 0.73, "H6": -0.02, "O7": -1.04}, "work_function_eV": {"clean": 5.37, "with_it": 5.19}, "d_band_centre_of_the_bonded_atoms_when_clean_eV": -1.69, "largest_move_of_a_slab_atom_Å": 0.2, "wavenumbers_cm-1": "749i 126 180 232 292 332 384 398 452 480 542 572 674 751 913 986 1205 1416 1429 1736 3043", "structure_Å": "C1 0.00 0.00 1.08; C2 -0.06 -1.30 1.54; C3 0.78 -2.33 2.04; H4 1.53 -2.17 2.82; C5 0.34 -3.73 1.75; H6 1.52 -4.72 1.79; O7 -0.75 -4.24 2.15; Rh(s) 1.38 1.09 0.10; Rh(s) 1.48 -1.63 0.10; Rh(s) -1.34 1.10 0.09; Rh(s) -1.39 -1.61 0.05; Rh(s) 1.44 -4.35 0.18; Rh(s) -1.40 -4.32 0.09"}}, "run_times": ["a search for a fragment's poses with the learned potential PET-MAD (87 atoms): 1,098 s on 16 vCPUs (Intel Xeon).", "a search for a step's saddles with the learned potential PET-MAD (87 atoms): 650 s on 16 vCPUs (AMD EPYC).", "rev-vdW-DF2 search for a saddle and its ends in our DFT code, with the learned potential PET-MAD choosing the steps, 2 runs (87 atoms): 464 to 978 s each on 16 vCPUs (AMD EPYC).", "rev-vdW-DF2 relaxation of a slab in our DFT code (80 atoms): 67 s on 16 vCPUs (Intel Xeon).", "rev-vdW-DF2 single point on a slab in our DFT code, with a search for lower electronic states, 3 runs (80 to 87 atoms): 26 to 531 s each on 16 vCPUs (AMD EPYC).", "r²SCAN+rVV10 single point on a slab in our DFT code, with a search for lower electronic states, 2 runs (80 to 87 atoms): 202 to 309 s each on 16 vCPUs (AMD EPYC, Intel Xeon).", "optB88-vdW single point on a slab in our DFT code, with a search for lower electronic states, 2 runs (80 to 87 atoms): 98 to 116 s each on 16 vCPUs (Intel Xeon).", "RPBE single point on a slab in our DFT code, with a search for lower electronic states, 2 runs (80 to 87 atoms): 41 to 71 s each on 16 vCPUs (AMD EPYC, Intel Xeon).", "searches for saddles and their ends with a learned potential, and not DFT (87 atoms): 13 s on one shared H100.", "rev-vdW-DF2 force constants of an adsorbate by finite differences in our DFT code, 2 runs (87 atoms): 360 to 1,569 s each on 16 vCPUs (AMD EPYC, Intel Xeon)."]}